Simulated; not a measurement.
{"formula": "Sr3Mn2N4", "space_group": "Pnna", "property": "band gap", "method": {"name": "HSE06, without phonons or spin–orbit coupling", "program": "dft", "known_error": "In our tests on 44 magnetic insulators of 3d metals, HSE06 missed the measured gap, mostly an edge of absorption, by 0.7 eV on average, and was usually too wide."}, "notes": ["Whether the gap is direct is judged in the zone of the magnetic cell, which is twice as large as the crystal's primitive cell and folds its bands.", "HSE06 can hold up moments and open a false gap in a compound that is really a metal, as many with one d electron or a mixed valence are.", "The remaining notes are on the crystal's structure and ground state.", "r²SCAN can choose the wrong magnetic order, or give one to a crystal that really has none."], "structure": {"cell": {"a": 5.852, "b": 10.029, "c": 9.561}, "sites": [["Sr", "4c", 0.25, 0, 0.0993], ["Sr", "8e", 0.1075, 0.1581, 0.4151], ["Mn", "4c", 0.25, 0, 0.7659], ["Mn", "4d", 0.6323, 0.25, 0.25], ["N", "8e", 0.0138, 0.0818, 0.666], ["N", "8e", 0.1397, 0.6382, 0.6304]], "relaxed_in": "r²SCAN", "starting_structure": "a calculated one from the Materials Project"}, "values": {"band_gap_eV": 1.36, "gap_type": "indirect, but nearly direct", "least_direct_gap_eV": 1.39}, "ground_state": {"method": "r²SCAN", "program": "dft", "energy_above_hull_meV_per_atom": 9, "band_gap_eV": 0.5, "magnetic_order": "antiferromagnetic"}, "run_times": {"this_property": ["HSE06 single point with band energies (72 atoms, 6 k-points, bands at 1 k-point, spin-polarised): 83 s on 32 vCPUs (AMD EPYC)."]}}